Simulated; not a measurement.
{"formula": "Hg2ZnTe3", "space_group": "Cc", "property": "spontaneous polarisation and its reversal", "method": {"name": "r²SCAN+rVV10, with a search for a non-polar structure from which the Berry phase could be followed, at 0 K", "program": "The DFT code, with our own scripts for that search", "known_error": "The error of these figures isn't known, since our tests against measurement counted no such run."}, "notes": ["Of six far references that were found, DFT was given only the one that a learned potential, PET-OMat, chose after relaxing each itself. No value here is the potential's.", "References were sought only in the crystal's primitive cell. An antipolar order that needs a larger cell wasn't tried, and could lie far lower, even below the crystal.", "The search can miss a real ferroelectric, as in our tests it did NaNO₂, which reverses by turning its groups.", "The values leave out spin–orbit coupling.", "The remaining notes are on the crystal's structure and ground state.", "With spin–orbit coupling a gap in r²SCAN+rVV10 is usually too narrow, so it needn't be nearer the real one than the gap without."], "caution": "Some of these results are doubtful; see the notes after them.", "values": {"spontaneous_polarisation_μC_per_cm2": null, "switching_barrier_upper_bound_meV_per_atom": null, "polar_well_depth_upper_bound_meV_per_atom": null, "ideal_switching_field_upper_bound_MV_per_cm": null}, "structure": {"cell": {"a": 7.79, "b": 13.539, "c": 7.785, "beta": 109.25}, "sites": [["Hg", "4a", 0, 0.0847, 0], ["Hg", "4a", 0.0037, 0.2551, 0.4996], ["Zn", "4a", 0.0009, 0.42, 0.9984], ["Te", "4a", 0.1163, 0.4261, 0.3588], ["Te", "4a", 0.1212, 0.2603, 0.8824], ["Te", "4a", 0.1428, 0.0846, 0.3833]], "relaxed_in": "r²SCAN+rVV10", "starting_structure": "a calculated one from the Alexandria database"}, "ground_state": {"method": "r²SCAN+rVV10", "program": "dft", "energy_above_hull_meV_per_atom": 5, "magnetic_order": "none"}, "notes_on_the_results": {"notes": ["This run failed a check, so its figures are only in these notes, as calculated, and aren't given as values. The non-polar structure that was found is so distant that, without a firm path to it, it says little of the polar well.", "No polarisation or barrier is given. The reference is a non-polar structure halfway to the reversed crystal, but it has no gap, or one under 0.15 eV, in r²SCAN+rVV10 (whose gaps are usually too narrow). Each atom is taken straight to a nearby place of its kind in the reversed copy, so routes on which a group turns far, and most on which layers slide, aren't tried.", "Relaxed with its symmetry held, the reference has space group C2/c, and came out 166 meV per atom above the crystal.", "With its own axes and origin, it has a = 7.508 Å, b = 13.224 Å, c = 7.712 Å and beta = 116.74°, with Hg at 8f (0.2466, 0.0805, 0.5102), Zn at 4c (0.25, 0.25, 0), Te at 4e (0, 0.221, 0.25), Te at 4e (0, 0.5654, 0.25) and Te at 4e (0, 0.875, 0.25).", "The search found only far references, which take a large shear, or a shift of over 1.2 Å for some atom or 0.56 Å as a root mean square. A real crystal may well not switch by so long a route.", "The remaining notes are on the crystal's structure and ground state.", "In r²SCAN+rVV10, a gap as narrow as this crystal's is often half the real one, or less."]}, "run_times": {"this_property": ["The learned potential PET-OMat, screening of polarisation-switching paths (12 atoms, 6 paths): 34 s on 4 vCPUs (AMD EPYC).", "r²SCAN+rVV10 relaxation, 3 runs (12 atoms): from 28 s (7×7×7 k-mesh, 2 steps) to 43 s (5×5×5 k-mesh, 8 steps) on 16 vCPUs (Intel Xeon), summing to 1.8 min.", "Together these used 31 vCPU-minutes."]}}